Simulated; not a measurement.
{"formula": "NpIBr3", "space_group": "Pmma", "property": "Mössbauer parameters", "of": {"nucleus": "237Np"}, "method": {"name": "r²SCAN+rVV10", "program": "dft", "known_error": "In our tests its isomer shifts missed 6 measured ones by 6 mm/s on average, of a range of 92."}, "notes": ["The parameters are for atoms at rest. They are calculated with harder PAW data than usual. Velocities are for the γ ray of 59.54 keV. The coupling is eQVzz, for the ground level's tabulated quadrupole moment Q of +3886 mb (Stone, IAEA, INDC(NDS)-0833, 2021).", "The isomer shift is against NpAl₂, from the density at the nucleus by a straight line that is fitted to the measured shifts of 6 sites. So few sites, of which only one is in a metal, make the known error itself unsure. The one of Np(VI) was missed by 16 mm/s when it was left out of the fit. We haven't compared this nucleus's calculated couplings with measured ones.", "Spin–orbit coupling is left out, which can move the gradients at and beside Np and I. In our tests it moved some heavy elements' by next to nothing, and Bi's in Bi₂Se₃ by over half.", "The gradients are those of the magnetic state, whose order, uneven filling of the orbitals or slight distortion can give a site a gradient or an asymmetry that the structure's symmetry forbids.", "The remaining notes are on the crystal's structure and ground state.", "A partly filled 5f shell has several states in r²SCAN, and a calculation can end in one that is up to 0.1 eV per atom above the lowest, with another gap and another ranking of the magnetic orders.", "The ground state's moments on neptunium are the spins alone, without the orbital moments that spin–orbit coupling brings. The real moments on neptunium, and their order, may be quite different, or they may vanish.", "r²SCAN puts the filled 5f levels of neptunium too high and the empty ones too low, so the real gap may be much wider than r²SCAN's, as it was by 1.5 to 2 eV in our tests of three dioxides.", "The ground state leaves out spin–orbit coupling, which may narrow its gap.", "r²SCAN+rVV10 can choose the wrong magnetic order, or give one to a crystal that really has none."], "caution": "The crystal's structure or ground state is in some doubt; see the notes after the results.", "structure": {"cell": {"a": 9.138, "b": 4.273, "c": 9.435}, "sites": [["Np", "2e", 0.25, 0, 0.2315], ["I", "2e", 0.25, 0, 0.538], ["Br", "2e", 0.25, 0, 0.9501], ["Br", "4j", 0.0438, 0.5, 0.2315]], "relaxed_in": "r²SCAN+rVV10", "starting_structure": "a calculated one from the Alexandria database"}, "values": {"sites": {"Np": {"isomer_shift_mm_per_s": 2, "quadrupole_coupling_mm_per_s": null}}}, "ground_state": {"method": "r²SCAN+rVV10", "program": "dft", "energy_above_hull_meV_per_atom": 100, "magnetic_order": "antiferromagnetic", "kind_of_order_is_decided_in_this_method": false}, "notes_on_the_results": {"notes": ["At Np the calculation gives a quadrupole coupling eQVzz of +26.94 mm/s, from Vzz = +13.8 along a and η = 0.82, with Vzz in 10²¹ V/m².", "No quadrupole coupling is given as a value, since the f shell may be partly filled, and this calculation can't be relied on for which of its orbitals are filled.", "No hyperfine field is given, since at Np it usually comes mostly from the 5f electrons' orbital moment, which needs spin–orbit coupling.", "The remaining notes are on the crystal's structure and ground state.", "Its orders lie further apart than couplings of spins could put them, mostly by their fillings of the 5f orbitals, so the order is in doubt."]}, "run_times": {"this_property": ["r²SCAN+rVV10 single point with electric field gradients (20 atoms, 60 k-points, spin-polarised, 800 eV cutoff): 25 min on 32 vCPUs (Intel Xeon)."]}}